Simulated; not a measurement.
{"formula": "Ba3ZnTa2O9", "space_group": "P-3m1", "property": "orbital make-up of the electronic states", "method": {"name": "r²SCAN, with Löwdin's projections of the states", "program": "our DFT code", "known_error": "In our tests on 61 crystals, our DFT code and VASP agreed within 0.05 eV on a centre and 1 point on a share nine times in ten, but another choice of orbitals often changes a share by 10 to 60% of itself, and typically moves a centre by 0.1 eV, or by 0.3 for an early metal's d and 0.7 for a metal's p."}, "notes": ["Our DFT code projects the states on free atoms' orbitals, made orthogonal by Löwdin's method, and our own script averages over energy, so counts and shares are approximate.", "A shell's centre is the mean energy of the middle 80% of its filled states, over all its element's atoms, and its marks are the means around their 10% and 90% points. Its count includes its share of the bonds, so a formally empty shell has one too.", "What a shell has below the lowest energy that is counted, as in the 2s bands of N, O and F, is left out, so its count can be short.", "In our tests against measurement (in arXiv:1505.05245 and arXiv:2007.11150), r²SCAN put the d states of Zn and Cd 1.6 to 3.2 eV too high.", "Energies are from the valence-band top, and states are counted down to −12 eV, or −17 for Ba 5p and Zn 3d. A shell may have gaps between its marks, so its centre is a mean and needn't be a level. Weight in a distant band can pull a mark far out, and the centre too.", "The shares of the highest filled and the lowest empty state are means over any states that are degenerate with them. Those within 0.3 eV can differ, since a flatter band nearby can outweigh that state.", "The rest of the states lies in shells that aren't named, such as most elements' outer s, or in no orbital, as between the atoms. Most metals' empty p shells aren't projected on, so their neighbours' counts and shares take in part of that weight.", "The empty d shell of Ba is projected on for the shares, and not for the counts.", "The d shell of Ba is wide enough to take in part of the neighbours' states, so its weight in the filled states can be too high.", "These states are calculated without spin–orbit coupling, which would split Ba 5p and Ta 5d.", "The remaining notes are on the crystal's structure and ground state.", "In a wide-gap oxide of Ti, V, Nb, Ta, Mo or W, the gap in r²SCAN is typically 0 to 15% below the measured edge of absorption, by our tests.", "With spin–orbit coupling a gap in r²SCAN is usually too narrow, so it needn't be nearer the real one than the gap without."], "values": {"filled_shells": {"Ba 5p": {"electrons_per_atom": 5.9, "centre_eV": -10.25, "lower_mark_eV": -10.6, "upper_mark_eV": -8.8}, "Zn 3d": {"electrons_per_atom": 10.0, "centre_eV": -3.99, "lower_mark_eV": -4.8, "upper_mark_eV": -1.7}, "Ta 5d": {"electrons_per_atom": 2.4, "centre_eV": -3.24, "lower_mark_eV": -5.3, "upper_mark_eV": -1.9}, "O 2p": {"electrons_per_atom": 5.1, "centre_eV": -1.85, "lower_mark_eV": -4.3, "upper_mark_eV": -0.3}}, "shares_within_0.3_eV_of_the_valence_band_top_percent": {"O 2p": 92, "Zn 3d": 4, "Ba 5d": 1, "Ta 5d": 1, "the rest": 2}, "shares_within_0.3_eV_of_the_conduction_band_bottom_percent": {"Ta 5d": 70, "O 2p": 16, "Ba 5d": 10, "the rest": 4}, "shares_of_the_highest_filled_state_percent": {"O 2p": 99, "the rest": 1}, "shares_of_the_lowest_empty_state_percent": {"Ta 5d": 68, "O 2p": 16, "Ba 5d": 10, "the rest": 6}}, "structure": {"cell": {"a": 5.784, "c": 7.115}, "sites": [["Ba", "1a", 0, 0, 0], ["Ba", "2d", "1/3", "2/3", 0.3384], ["Zn", "1b", 0, 0, 0.5], ["Ta", "2d", "1/3", "2/3", 0.8245], ["O", "3e", 0.5, 0, 0], ["O", "6i", 0.1724, 0.8276, 0.6765]], "relaxed_in": "r²SCAN", "starting_structure": "a calculated one from the Materials Project"}, "ground_state": {"method": "r²SCAN", "program": "our DFT code", "energy_above_hull_meV_per_atom": 0, "magnetic_order": "none"}, "notes_on_the_results": {"notes": ["The highest energy at which Ba 5p holds most of the states is −9.93 eV, and the next band begins 4.70 eV above that."]}, "run_times": {"this_property": ["Our DFT code, r²SCAN single point with density of states, 2 runs (15 atoms, 100 k-points, 968-point k-mesh for the density of states): 12 to 13 s each on 16 vCPUs (AMD EPYC).", "Of these, the runs added for the analysis of the shells (methods run: r²SCAN) used 3.5 vCPU-minutes.", "Of these, the runs added for the analysis of the band edges (methods run: r²SCAN) used 3.2 vCPU-minutes.", "A calculation may also rest on runs that weren't added for it."]}}